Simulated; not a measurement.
{"formula": "YMn2O5", "space_group": "Pbam", "property": "orbital make-up of the electronic states", "method": {"name": "r²SCAN+U (U = 1.7 eV on Mn), with Löwdin's projections of the states", "program": "our DFT code", "known_error": "In our tests on eleven compounds of Cr to Ni, VASP's U, which acts on other orbitals than our DFT code's, gave the d states 1 to 9 points more of the valence edge, in one made the lowest empty state another band's, and moved the d states' centre up by up to 0.4 eV and the anion's p down by up to 0.6 in the five where those were compared, while another choice of orbitals often changes a share by 10 to 60% of itself."}, "notes": ["Our DFT code projects the states on free atoms' orbitals, made orthogonal by Löwdin's method, and our own script averages over energy, so counts and shares are approximate.", "A shell's centre is the mean energy of the middle 80% of its filled states, over all its element's atoms, and its marks are the means around their 10% and 90% points. Its count includes its share of the bonds, so a formally empty shell has one too.", "What a shell has below the lowest energy that is counted, as in the 2s bands of N, O and F, is left out, so its count can be short.", "Energies are from the valence-band top, and states are counted down to −12 eV. A shell may have gaps between its marks, so its centre is a mean and needn't be a level. Weight in a distant band can pull a mark far out, and the centre too.", "The U lowers the filled states of the shell that it acts on and raises the empty ones, so these figures depend on its size.", "The shares of the highest filled and the lowest empty state are means over any states that are degenerate with them. Those within 0.3 eV can differ, since a flatter band nearby can outweigh that state.", "The rest of the states lies in shells that aren't named, such as most elements' outer s, or in no orbital, as between the atoms. Most metals' empty p shells aren't projected on, so their neighbours' counts and shares take in part of that weight.", "The d shell of Y is wide enough to take in part of the neighbours' states, so its weight in the filled states can be too high.", "The remaining notes are on the crystal's structure and ground state.", "In our tests on oxides, the gap in r²SCAN with a U missed measured ones by 0.5 eV on average, and was about as often too wide as too narrow.", "r²SCAN+U can choose the wrong magnetic order, or give one to a crystal that really has none."], "caution": "The crystal's structure or ground state is in some doubt; see the notes after the results.", "structure": {"cell": {"a": 7.266, "b": 8.49, "c": 5.686}, "sites": [["Y", "4g", 0.1379, 0.3288, 0], ["Mn", "4e", 0, 0, 0.2548], ["Mn", "4h", 0.0873, 0.6507, 0.5], ["O", "4f", 0, 0.5, 0.2713], ["O", "4g", 0.1624, 0.056, 0], ["O", "4h", 0.1512, 0.0675, 0.5], ["O", "8i", 0.1053, 0.794, 0.2428]], "relaxed_in": "r²SCAN+U (U = 1.7 eV on Mn)", "starting_structure": "a calculated one from the Materials Project"}, "values": {"filled_shells": {"Y 4d": {"electrons_per_atom": 1.1, "centre_eV": -3.6, "lower_mark_eV": -5.6, "upper_mark_eV": -1.6}, "Mn 3d": {"electrons_per_atom": 4.8, "centre_eV": -3.83, "lower_mark_eV": -6.0, "upper_mark_eV": -1.1}, "O 2p": {"electrons_per_atom": 5.0, "centre_eV": -3.18, "lower_mark_eV": -5.5, "upper_mark_eV": -1.1}}, "shares_within_0.3_eV_of_the_valence_band_top_percent": {"O 2p": 56, "Mn 3d": 38, "the rest": 5}, "shares_within_0.3_eV_of_the_conduction_band_bottom_percent": {"Mn 3d": 56, "O 2p": 32, "Y 4d": 3, "the rest": 8}, "shares_of_the_highest_filled_state_percent": {"O 2p": 58, "Mn 3d": 38, "the rest": 5}, "shares_of_the_lowest_empty_state_percent": {"Mn 3d": 59, "O 2p": 28, "Y 4d": 3, "the rest": 9}}, "ground_state": {"method": "r²SCAN+U", "program": "our DFT code", "energy_above_hull_meV_per_atom": 0, "magnetic_order": "antiferromagnetic"}, "notes_on_the_results": {"notes": ["The remaining notes are on the crystal's structure and ground state.", "The electrons with a U may settle in several states, and this is the lowest that a search found in this cell."]}, "run_times": {"this_property": ["Our DFT code, r²SCAN+U single point with density of states (64 atoms, 60 k-points, 320-point k-mesh for the density of states, spin-polarised): 23 min on 16 vCPUs (AMD EPYC)."]}}